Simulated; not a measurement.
{"material": "amorphous SiO₂/largely crystalline HfO₂ with an oxide layer of 75% La and 25% Hg", "family": "dipole layers between amorphous silica and largely crystalline hafnia", "design": {"dopant": "La", "codopant": "Hg", "share": 25}, "added_cations_1e14_per_cm2": {"Hg": 1.81, "La": 5.44}, "method": "Learned potentials made this structure. NEP89 quenched the two films, and PET-MAD relaxed them, and then, with every mass set to 25 u, melted the middle of the stack at 5000 K, held it at 3200 K for 4.5 ps, cooled it to 1400 K in 9 ps and then to 100 K, and relaxed it. r²SCAN at 500 eV (PAW, Γ point, dipole correction) then relaxed it for up to 12 steps, towards 0.12 eV/Å. Atoms tagged 0 stayed where the potentials put them, and those tagged 2 moved as one body. The undoped stacks' and crystalline oxides' values were calculated beforehand in the DFT code, with the same PAW files. A threshold shift is the vacuum step of a blank, which is the same stack with a layer of HfO₂, less this stack's.", "check_against_measurements": "This method missed its check: for six elements, differences between mean shifts were 0.32 V off, where 0.25 was allowed and predicting no change gives 0.44. That supports a large change's direction, and not its size. The other quantities are unchecked. No measured shift was compared for Hg.", "limits": "There is no silicon channel, gate metal or fixed charge, and the layer was put at the interface by hand. The potentials have no explicit long-range electrostatics. PET-MAD's energies favour large dipoles more than r²SCAN's do, so it probably exaggerates differences between layers. The slab's free faces can set its gap. The melt's height is fixed by an assumed volume for each oxide, which the added thickness mostly repeats.", "note": "This is one small glass. Its step scatters from glass to glass by 0.6 to 1.2 V, depending on the layer, so only the mean of many is a prediction. A state's shares are as the DFT code divides it among the atoms, and another division would give other shares.", "zero_of_the_shifts": "The blank only adds HfO₂ to HfO₂, which should shift nothing, yet its vacuum step lies 0.26 ± 0.05 V from that of the stack with no layer, for an unknown cause. So the zero of these shifts is unsure by about that much, and those from the blank were mostly more negative than the measured ones.", "threshold_shift_of_all_cells_V": {"mean": -0.756, "standard_error": 0.068, "cells": 102, "mean_from_the_stack_with_no_layer": -0.483}, "r2SCAN": {"vacuum_step_hafnia_less_silica_eV": -1.324, "slab_gap_eV": 3.165, "highest_filled_state_shares": {"O": 0.23, "Si": 0.01, "Hf": 0.0, "Hg": 0.75, "La": 0.0}, "lowest_empty_state_shares": {"O": 0.68, "Si": 0.0, "Hf": 0.04, "Hg": 0.04, "La": 0.24}, "threshold_shift_V": 0.358, "largest_force_left_eV_per_angstrom": 1.161, "dopants": {"Hg": {"effective_coordination_number": 5.32, "oxygen_bond_angstrom": 2.682, "share_of_its_oxygens_on_Si": 0.9, "share_of_its_oxygens_on_Hf": 0.1}, "La": {"effective_coordination_number": 5.99, "oxygen_bond_angstrom": 2.446, "share_of_its_oxygens_on_Si": 0.4, "share_of_its_oxygens_on_Hf": 0.67}}, "Si_O_Si_bridges": 42, "oxygens_on_one_Si": 12, "O_O_bonds": 1}, "HSE06_on_that_structure": {"vacuum_step_hafnia_less_silica_eV": -1.424, "slab_gap_eV": 3.888}, "structure_from_the_learned_potentials": {"cell_angstrom": [10.5, 10.5, 29.0], "elements": "O Si Si Si O O O Si O O O O O O O Si O O Si Si O O Si O O Si O O Si O Si O Si O Si O O O Si O O O O O Si Si O O O Si O O O O Si O O Si O O O O O Si O Si O Si Si Si O O O O Hf O O O Hf Hf O Hf O Hf Hf O O Hf O O O O Hf O O O O Hf Hf O O O Hf O O Hf O O O O Hf O Hf Hf O O Hf Hf Hf O O O O O O O O O Hf O O Hf Hf Hf Hf O O O O Hf O O O O O Hg La O O O O La La La O O O O Hg La O O La", "tags": "0001010110010101001110110111000101111000000100001001010101111010110001011212121111122222121211121222222211212221121212112122121111212212112221111111111111111111111", "positions_angstrom": [[7.743, 0.365, 5.454], [9.655, 6.299, 8.073], [7.18, 1.645, 6.33], [8.618, 7.011, 10.866], [1.966, 5.513, 5.656], [2.674, 3.909, 9.574], [10.245, 7.582, 7.288], [2.394, 9.443, 10.237], [1.873, 0.42, 10.758], [6.762, 8.245, 5.26], [7.498, 1.3, 7.908], [9.771, 0.356, 10.365], [8.402, 5.485, 7.423], [4.896, 9.698, 13.331], [0.429, 5.288, 7.995], [8.524, 10.135, 11.146], [3.124, 0.401, 6.681], [3.268, 7.054, 7.419], [1.511, 8.236, 12.654], [1.782, 3.741, 10.923], [7.16, 6.606, 10.324], [9.973, 4.476, 5.703], [5.656, 6.337, 10.818], [5.406, 7.444, 11.96], [5.882, 6.712, 7.247], [0.115, 5.547, 12.524], [8.459, 10.437, 15.376], [7.291, 10.204, 10.034], [1.796, 0.036, 7.551], [5.55, 1.588, 6.13], [4.544, 6.226, 8.005], [1.421, 8.399, 11.016], [3.195, 3.532, 8.097], [9.513, 6.81, 9.556], [0.916, 5.931, 16.544], [8.297, 0.302, 12.602], [0.025, 4.346, 13.538], [1.057, 1.199, 8.445], [6.973, 10.341, 8.456], [4.412, 6.795, 5.121], [4.245, 4.676, 7.623], [9.366, 8.758, 5.269], [4.045, 2.17, 8.206], [5.471, 4.828, 11.34], [7.913, 9.271, 5.849], [8.308, 4.665, 6.025], [7.144, 5.593, 5.222], [2.264, 9.379, 8.596], [2.598, 3.148, 12.159], [2.872, 6.86, 5.841], [5.365, 10.351, 8.098], [4.661, 6.558, 9.559], [7.734, 9.245, 7.498], [3.889, 9.251, 10.812], [6.051, 6.814, 5.636], [0.543, 2.681, 10.581], [7.751, 3.126, 5.999], [8.485, 1.017, 14.112], [1.061, 9.513, 13.524], [3.082, 7.906, 12.976], [0.651, 6.967, 13.15], [1.903, 3.441, 7.085], [9.107, 5.971, 11.994], [0.908, 4.65, 6.562], [1.081, 5.171, 11.258], [4.383, 8.659, 12.275], [0.64, 10.018, 6.58], [0.274, 8.526, 6.088], [4.538, 0.976, 7.248], [0.622, 1.183, 10.02], [1.712, 7.989, 5.451], [8.758, 8.542, 11.378], [4.898, 7.298, 15.939], [2.174, 5.746, 22.058], [2.35, 3.639, 18.343], [10.147, 2.25, 21.852], [8.683, 0.075, 18.974], [2.175, 9.246, 22.061], [4.957, 2.316, 19.593], [4.562, 5.647, 19.826], [1.873, 7.286, 16.398], [7.264, 4.091, 18.231], [8.802, 3.097, 17.374], [3.64, 9.245, 23.458], [6.305, 0.502, 22.356], [7.42, 2.253, 22.059], [4.892, 5.751, 21.874], [6.305, 7.5, 22.357], [3.28, 1.547, 18.836], [4.935, 0.499, 23.831], [0.586, 6.159, 18.162], [7.751, 4.002, 23.875], [9.949, 9.224, 19.757], [0.836, 4.142, 19.974], [8.608, 4.142, 19.93], [7.417, 9.252, 22.062], [0.855, 7.517, 20.251], [3.64, 2.244, 23.458], [8.897, 2.25, 23.439], [10.189, 7.5, 23.806], [7.749, 0.503, 23.874], [10.146, 5.749, 21.851], [3.639, 5.745, 23.456], [4.892, 9.25, 21.875], [5.909, 5.884, 18.291], [1.82, 0.325, 18.104], [2.492, 7.494, 23.875], [6.584, 4.474, 16.263], [2.492, 3.995, 23.874], [4.936, 7.496, 23.832], [1.06, 0.495, 22.339], [1.523, 4.438, 16.549], [9.862, 5.686, 19.71], [1.06, 3.995, 22.337], [0.812, 0.302, 20.116], [2.492, 0.495, 23.879], [2.128, 7.544, 18.604], [8.897, 5.749, 23.439], [4.729, 5.487, 16.519], [7.413, 2.202, 14.385], [10.191, 3.997, 23.807], [8.771, 7.553, 19.926], [10.188, 0.5, 23.807], [4.936, 3.999, 23.833], [6.048, 4.048, 20.143], [4.893, 2.252, 21.876], [6.166, 9.099, 18.282], [6.092, 7.504, 20.261], [4.838, 9.134, 19.759], [3.566, 7.46, 20.071], [2.175, 2.244, 22.061], [7.363, 7.395, 18.492], [1.06, 7.496, 22.337], [8.896, 9.25, 23.439], [7.421, 10.367, 17.246], [7.419, 5.75, 22.06], [6.498, 2.095, 18.233], [1.001, 2.149, 17.906], [7.75, 7.5, 23.873], [6.305, 4.001, 22.357], [10.145, 9.25, 21.852], [3.511, 3.938, 20.061], [3.295, 9.319, 18.365], [5.629, 0.469, 20.27], [4.301, 3.542, 17.612], [4.529, 4.638, 13.091], [9.719, 2.228, 19.428], [3.517, 1.279, 14.82], [9.942, 1.718, 14.237], [1.649, 10.342, 16.189], [5.761, 0.133, 16.226], [1.708, 1.551, 13.686], [5.326, 2.321, 15.651], [9.053, 3.944, 15.265], [3.257, 5.808, 18.168], [8.374, 8.559, 17.17], [8.488, 5.787, 18.076], [0.606, 9.042, 18.144], [7.568, 3.195, 10.513], [10.411, 8.77, 15.672], [4.027, 4.399, 14.982], [10.094, 6.213, 15.685], [3.962, 9.355, 15.441]]}, "structure_after_r2SCAN": {"cell_angstrom": [10.5, 10.5, 29.0], "elements": "O Si Si Si O O O Si O O O O O O O Si O O Si Si O O Si O O Si O O Si O Si O Si O Si O O O Si O O O O O Si Si O O O Si O O O O Si O O Si O O O O O Si O Si O Si Si Si O O O O Hf O O O Hf Hf O Hf O Hf Hf O O Hf O O O O Hf O O O O Hf Hf O O O Hf O O Hf O O O O Hf O Hf Hf O O Hf Hf Hf O O O O O O O O O Hf O O Hf Hf Hf Hf O O O O Hf O O O O O Hg La O O O O La La La O O O O Hg La O O La", "tags": "0001010110010101001110110111000101111000000100001001010101111010110001011212121111122222121211121222222211212221121212112122121111212212112221111111111111111111111", "positions_angstrom": [[7.743, 0.365, 5.454], [9.655, 6.299, 8.073], [7.18, 1.645, 6.33], [8.534, 7.029, 10.857], [1.966, 5.513, 5.656], [2.698, 3.872, 9.6], [10.245, 7.582, 7.288], [2.382, 9.472, 10.218], [1.842, 0.416, 10.747], [6.762, 8.245, 5.26], [7.498, 1.3, 7.908], [9.755, 0.314, 10.291], [8.402, 5.485, 7.423], [4.833, 9.779, 13.404], [0.429, 5.288, 7.995], [8.541, 10.098, 11.09], [3.124, 0.401, 6.681], [3.268, 7.054, 7.419], [1.342, 8.272, 12.578], [1.696, 3.726, 10.858], [7.026, 6.799, 10.444], [9.973, 4.476, 5.703], [5.531, 6.427, 10.874], [5.128, 7.444, 12.06], [5.882, 6.712, 7.247], [0.037, 5.531, 12.389], [8.533, 10.285, 15.298], [7.275, 10.153, 10.035], [1.796, 0.036, 7.551], [5.55, 1.588, 6.13], [4.544, 6.226, 8.005], [1.415, 8.377, 10.953], [3.195, 3.532, 8.097], [9.401, 6.76, 9.557], [0.785, 5.566, 16.228], [8.306, 0.203, 12.565], [-0.041, 4.32, 13.42], [1.057, 1.199, 8.445], [6.973, 10.341, 8.456], [4.412, 6.795, 5.121], [4.245, 4.676, 7.623], [9.366, 8.758, 5.269], [4.045, 2.17, 8.206], [5.455, 4.898, 11.349], [7.913, 9.271, 5.849], [8.308, 4.665, 6.025], [7.144, 5.593, 5.222], [2.264, 9.379, 8.596], [2.427, 3.246, 12.219], [2.872, 6.86, 5.841], [5.365, 10.351, 8.098], [4.608, 6.598, 9.565], [7.734, 9.245, 7.498], [3.879, 9.35, 10.822], [6.051, 6.814, 5.636], [0.492, 2.672, 10.518], [7.751, 3.126, 5.999], [8.498, 0.875, 14.044], [0.544, 9.348, 13.463], [2.915, 8.215, 13.054], [0.679, 6.871, 13.074], [1.903, 3.441, 7.085], [9.008, 5.976, 12.003], [0.908, 4.65, 6.562], [0.946, 5.156, 11.104], [4.283, 8.799, 12.302], [0.64, 10.018, 6.58], [0.274, 8.526, 6.088], [4.538, 0.976, 7.248], [0.601, 1.163, 10.007], [1.712, 7.989, 5.451], [8.828, 8.527, 11.37], [4.749, 6.646, 15.533], [2.087, 5.326, 21.762], [2.224, 3.273, 18.158], [10.06, 1.831, 21.555], [8.59, -0.344, 18.77], [2.088, 8.826, 21.764], [4.872, 1.871, 19.368], [4.461, 5.244, 19.568], [1.787, 6.879, 16.118], [7.127, 3.659, 18.001], [8.684, 2.759, 17.081], [3.554, 8.825, 23.162], [6.218, 0.082, 22.06], [7.333, 1.833, 21.762], [4.806, 5.331, 21.578], [6.218, 7.08, 22.06], [3.132, 1.095, 18.863], [4.849, 0.079, 23.534], [0.498, 5.688, 17.859], [7.664, 3.582, 23.579], [9.874, 8.785, 19.461], [0.715, 3.72, 19.668], [8.492, 3.74, 19.634], [7.331, 8.832, 21.765], [0.755, 7.116, 19.917], [3.554, 1.825, 23.162], [8.81, 1.83, 23.143], [10.103, 7.08, 23.509], [7.662, 0.083, 23.578], [10.059, 5.329, 21.555], [3.552, 5.325, 23.16], [4.805, 8.831, 21.579], [5.752, 5.434, 17.981], [1.788, -0.034, 17.968], [2.406, 7.075, 23.578], [6.338, 3.955, 15.998], [2.406, 3.575, 23.578], [4.849, 7.077, 23.535], [0.974, 0.075, 22.043], [1.426, 4.06, 16.127], [9.745, 5.266, 19.424], [0.974, 3.575, 22.04], [0.729, -0.112, 19.803], [2.405, 0.075, 23.583], [2.022, 7.132, 18.299], [8.81, 5.329, 23.142], [4.538, 4.906, 16.261], [7.251, 1.885, 14.31], [10.104, 3.577, 23.511], [8.678, 7.124, 19.585], [10.101, 0.08, 23.51], [4.849, 3.579, 23.536], [5.944, 3.623, 19.848], [4.806, 1.832, 21.579], [6.016, 8.645, 17.941], [5.994, 7.073, 19.95], [4.759, 8.709, 19.48], [3.459, 7.038, 19.744], [2.088, 1.824, 21.764], [7.243, 6.964, 18.184], [0.973, 7.076, 22.04], [8.809, 8.83, 23.142], [7.358, 10.005, 17.05], [7.332, 5.331, 21.763], [6.405, 1.652, 17.951], [0.961, 1.752, 17.579], [7.664, 7.08, 23.577], [6.218, 3.581, 22.061], [10.059, 8.83, 21.555], [3.412, 3.539, 19.807], [3.214, 8.9, 18.067], [5.584, 0.031, 19.964], [4.114, 2.989, 17.343], [4.551, 4.377, 12.985], [9.618, 1.818, 19.126], [2.816, 0.685, 15.589], [9.816, 1.802, 14.176], [1.861, 10.067, 15.891], [5.753, -0.295, 15.959], [1.535, 2.442, 14.097], [5.188, 1.771, 15.394], [8.623, 3.827, 15.051], [3.114, 5.328, 17.888], [8.245, 8.171, 16.881], [8.328, 5.352, 17.715], [0.549, 8.706, 17.792], [7.709, 3.049, 10.694], [10.194, 8.382, 15.33], [3.777, 3.744, 14.715], [9.936, 5.914, 15.445], [4.004, 8.757, 15.401]]}, "run_times": ["melt and quench of 2 cells with the learned potential PET-MAD, 64 runs (163 atoms): 2,840 to 6,545 s each on 4 vCPUs (AMD EPYC, Intel Xeon).", "r²SCAN relaxation, 112 runs (163 atoms): 130 to 1,193 s each on 16 vCPUs (AMD EPYC, Intel Xeon).", "HSE06 single point, 4 runs (163 atoms): 837 to 1,008 s each on 16 vCPUs (Intel Xeon)."]}